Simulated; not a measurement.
{"formula": "C3H7BaN3O3S3", "space_group": "P2_1/c", "property": "orbital make-up of the electronic states", "method": {"name": "r²SCAN+rVV10, with Löwdin's projections of the states", "program": "our DFT code", "known_error": "In our tests on 61 crystals, our DFT code and VASP agreed within 0.05 eV on a centre and 1 point on a share nine times in ten, but another choice of orbitals often changes a share by 10 to 60% of itself, and typically moves a centre by 0.1 eV, or by 0.3 for an early metal's d and 0.7 for a metal's p."}, "notes": ["Our DFT code projects the states on free atoms' orbitals, made orthogonal by Löwdin's method, and our own script averages over energy, so counts and shares are approximate.", "A shell's centre is the mean energy of the middle 80% of its filled states, over all its element's atoms, and its marks are the means around their 10% and 90% points. Its count includes its share of the bonds, so a formally empty shell has one too.", "Energies are from the valence-band top, and states are counted down to −12 eV, or −17 for Ba 5p. A shell may have gaps between its marks, so its centre is a mean and needn't be a level. Weight in a distant band can pull a mark far out, and the centre too.", "The shares of the highest filled and the lowest empty state are means over any states that are degenerate with them. Those within 0.3 eV can differ, since a flatter band nearby can outweigh that state.", "The rest of the states lies in shells that aren't named, such as most elements' outer s, or in no orbital, as between the atoms. Most metals' empty p shells aren't projected on, so their neighbours' counts and shares take in part of that weight.", "The empty d shell of Ba is projected on for the shares, and not for the counts.", "The d shell of Ba is wide enough to take in part of the neighbours' states, so its weight in the filled states can be too high.", "These states are calculated without spin–orbit coupling, which would split Ba 5p.", "The remaining notes are on the crystal's structure and ground state.", "The gap in r²SCAN+rVV10 is typically 20 to 30% too narrow, by our tests."], "caution": "Some of these results are doubtful; see the notes after them.", "structure": {"cell": {"a": 8.494, "b": 17.15, "c": 6.726, "beta": 93.37}, "sites": [["Ba", "4e", 0.0719, 0.1505, 0.4822], ["C", "4e", 0.2786, 0.5615, 0.8423], ["C", "4e", 0.4281, 0.6419, 0.0512], ["C", "4e", 0.4468, 0.0797, 0.6983], ["O", "4e", 0.0832, 0.7211, 0.6867], ["O", "4e", 0.1135, 0.6241, 0.3792], ["O", "4e", 0.2112, 0.2089, 0.1285], ["N", "4e", 0.2844, 0.6127, 0.9901], ["N", "4e", 0.4121, 0.5451, 0.7474], ["N", "4e", 0.4361, 0.1259, 0.5384], ["H", "4e", 0.0944, 0.6839, 0.5757], ["H", "4e", 0.1192, 0.5742, 0.4494], ["H", "4e", 0.1913, 0.7392, 0.72], ["H", "4e", 0.2215, 0.6355, 0.3419], ["H", "4e", 0.2161, 0.1668, 0.0313], ["H", "4e", 0.3245, 0.2148, 0.1719], ["H", "4e", 0.4024, 0.5086, 0.6265], ["S", "4e", 0.1072, 0.517, 0.7623], ["S", "4e", 0.2913, 0.0603, 0.8383], ["S", "4e", 0.4336, 0.7022, 0.2538]], "relaxed_in": "r²SCAN+rVV10", "starting_structure": "a measured one from the Crystallography Open Database"}, "values": {"filled_shells": {"Ba 5p": {"electrons_per_atom": 6.0, "centre_eV": -11.22, "lower_mark_eV": -11.4, "upper_mark_eV": -10.3}, "C 2p": {"electrons_per_atom": 2.0, "centre_eV": -6.15, "lower_mark_eV": -10.1, "upper_mark_eV": -3.3}, "O 2p": {"electrons_per_atom": 5.0, "centre_eV": -4.87, "lower_mark_eV": -8.3, "upper_mark_eV": -2.6}, "N 2p": {"electrons_per_atom": 3.6, "centre_eV": -4.9, "lower_mark_eV": -10.0, "upper_mark_eV": -0.9}, "H 1s": {"electrons_per_atom": 0.4, "centre_eV": -7.74, "lower_mark_eV": -9.3, "upper_mark_eV": -4.1}, "S 3p": {"electrons_per_atom": 4.4, "centre_eV": -1.51, "lower_mark_eV": -5.1, "upper_mark_eV": -0.3}}, "shares_within_0.3_eV_of_the_valence_band_top_percent": {"S 3p": 81, "N 2p": 11, "O 2p": 2, "Ba 5d": 2, "C 2p": 1, "H 1s": 1, "the rest": 3}, "shares_within_0.3_eV_of_the_conduction_band_bottom_percent": {"C 2p": 52, "S 3p": 18, "N 2p": 18, "H 1s": 2, "Ba 5d": 1, "O 2p": 1, "the rest": 7}, "shares_of_the_highest_filled_state_percent": {"S 3p": 80, "N 2p": 15, "Ba 5d": 1, "O 2p": 1, "H 1s": 1, "the rest": 1}, "shares_of_the_lowest_empty_state_percent": {"C 2p": 51, "N 2p": 18, "S 3p": 17, "H 1s": 3, "Ba 5d": 2, "O 2p": 1, "the rest": 8}}, "ground_state": {"method": "r²SCAN+rVV10", "program": "our DFT code", "energy_above_hull_meV_per_atom": 86, "magnetic_order": "none"}, "notes_on_the_results": {"notes": ["What a shell has below the lowest energy that is counted, as in the 2s bands of N, O and F, is left out, so its count can be short. That limit may run through a band here, so the marks and centres of C 2p may depend on it.", "The highest energy at which Ba 5p holds most of the states is −11.09 eV, and the next band begins 0.40 eV above that."]}, "run_times": {"this_property": ["Our DFT code, r²SCAN+rVV10 single point with density of states, 2 runs (80 atoms, 36 k-points, 252-point k-mesh for the density of states): 5.3 to 6.1 min each on 16 vCPUs (AMD EPYC).", "Of these, the runs added for the analysis of the shells (methods run: r²SCAN+rVV10) used 98 vCPU-minutes.", "Of these, the runs added for the analysis of the band edges (methods run: r²SCAN+rVV10) used 85 vCPU-minutes.", "A calculation may also rest on runs that weren't added for it."]}}